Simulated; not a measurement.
{"formula": "Ti2WAl", "space_group": "P4/mmm", "property": "relaxed structure and formation energy", "method": {"name": "r²SCAN", "program": "our DFT code", "known_error": "On alloys and other crystals with few anions or none in our tests, it missed measured formation enthalpies by 0.05 eV per atom and volumes by 1.5% on average. Its competing phases and elements may have used one too. Put on one zero, their energies agreed within 0.13 meV per atom in nine of ten, but about one magnetic run in fifty ended in another state."}, "notes": ["A learned potential took the relaxation's first steps, and DFT finished it. No distortion of lower symmetry was looked for, except any that an order of spins or orbitals brings, so the crystal may be unstable against one.", "The values with spin–orbit coupling rest on a further run, with no atom moved. All the others leave it out. In our tests on six compounds, our DFT code and VASP differed by 0.01 eV per atom on average in the coupling's effect on the formation energy.", "The hull is built from a list of measured and predicted phases of these elements, in the same method. Most of those were relaxed by a learned potential and then loosely by DFT, which in a few left the potential's cell as it was.", "In our tests the cohesive energies of 22 transition metals missed by 0.4 eV per atom on average, and a compound carries its elements' errors in proportion.", "The states at the Fermi level are averaged over about 0.1 eV.", "The formation energy is relative to ω-Ti (lower in r²SCAN than its usual form), bcc W and fcc Al."], "values": {"formation_energy_eV_per_atom": -0.294, "energy_above_hull_meV_per_atom": 0, "cohesive_energy_eV_per_atom": 5.53, "band_gap_eV": 0.0, "states_at_fermi_level_per_eV_per_atom": 0.53, "unenhanced_sommerfeld_coefficient_mJ_per_K2_per_mol_of_atoms": 1.26, "density_g_per_cm3": 7.9, "volume_Å3_per_atom": 16.1, "magnetic_order": "none", "formation_energy_with_spin_orbit_eV_per_atom": -0.283, "band_gap_with_spin_orbit_eV": 0.0, "states_at_fermi_level_with_spin_orbit_per_eV_per_atom": 0.57, "dimensions_of_bonding": 3, "is_polar": false, "nearest_neighbours_Å": {"Ti–W": 2.71, "Ti–Al": 2.8}, "neighbours": {"Ti": "4 W at 2.71 Å, 4 Al at 2.80 Å and 6 Ti (1 at 2.89, 1 at 3.21 and 4 at 3.25 Å)", "W": "8 Ti at 2.71 Å, 2 Al at 3.05 Å and 4 W at 3.25 Å", "Al": "8 Ti at 2.80 Å, 2 W at 3.05 Å and 4 Al at 3.25 Å"}, "lowest_mixture_of_other_formulas": [{"formula": "Ti3Al", "space_group": "P6_3/mmc", "share_of_atoms": 0.375, "formation_energy_eV_per_atom": -0.296, "structure_is_from": "the Materials Project"}, {"formula": "TiAl", "space_group": "P4/mmm", "share_of_atoms": 0.312, "formation_energy_eV_per_atom": -0.444, "structure_is_from": "the Materials Project"}, {"formula": "TiW4", "space_group": "R-3m", "share_of_atoms": 0.312, "formation_energy_eV_per_atom": -0.085, "structure_is_from": "our own calculations"}], "energy_above_that_mixture_meV_per_atom": -18}, "structure": {"cell": {"a": 3.25, "c": 6.099}, "sites": [["Ti", "2g", 0, 0, 0.2369], ["W", "1c", 0.5, 0.5, 0], ["Al", "1d", 0.5, 0.5, 0.5]], "relaxed_in": "r²SCAN", "before_relaxation": {"source": "a calculated one from the Open Quantum Materials Database", "space_group": "P4/mmm", "cell": {"a": 3.256, "c": 6.093}, "sites": [["Ti", "2g", 0, 0, 0.2376], ["W", "1c", 0.5, 0.5, 0], ["Al", "1d", 0.5, 0.5, 0.5]]}}, "notes_on_the_results": {"notes": ["Another structure of this formula, one from the Materials Project in space group Fm-3m, lies 21 meV per atom above the crystal.", "The relaxed crystal is itself among the listed phases, one from OQMD.", "No lower state came from starting with parallel or opposed spins."]}, "run_times": {"relaxation_and_ground_state": ["The learned potential PET-MAD, first guess at the structure, which DFT may not use (4 atoms): 11 s on 4 vCPUs (Intel Xeon).", "Our DFT code, r²SCAN single point, 11 runs: from 4 s (4 atoms, 512 k-points, light settings) to 9 s (8 atoms, 256 k-points, spin-polarised, light settings) on 4 vCPUs (AMD EPYC), summing to 81 s.", "Our DFT code, r²SCAN relaxation (4 atoms, 576 k-points, 5 steps): 13 s on 4 vCPUs (AMD EPYC).", "Our DFT code, r²SCAN relaxation (4 atoms, 3,150 k-points, 5 steps): 11 s on 16 vCPUs (AMD EPYC).", "Our DFT code, r²SCAN single point with band energies (4 atoms, 648 k-points, bands at 306 k-points): 7 s on 4 vCPUs (AMD EPYC).", "Our DFT code, r²SCAN single point with density of states (4 atoms, 2,250 k-points): 8 s on 4 vCPUs (AMD EPYC).", "Our DFT code, r²SCAN+SOC single point with density of states (4 atoms, 2,250 k-points): 13 s on 16 vCPUs (AMD EPYC).", "Together these used 14 vCPU-minutes."]}}